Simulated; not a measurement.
{"material": "rock-salt ZnO, stress-free", "wanted": "its energy against competing phases", "series": ["rock-salt MO, stress-free: M changes"], "method": "Plane-wave PAW DFT in VASP 6.6.1 (a patched build, r10), at 0 K and without spin, in a neutral periodic cell, Zn₈O₈. It has a cutoff of 600 eV, mostly the GW potentials, a correction for Pulay stress, and 32 k-points, moved a quarter of a step off Γ. The learned potential PET-MAD searched for distortions from 34 shaken starts, and PBEsol relaxed its lowest minimum. Each functional relaxed the atoms and the lattice itself, and went on downhill wherever a vibration at Γ was unstable, alone or with a strain, whose stiffness was taken from the learned potential. So only distortions with this cell's period were tried. Each other phase has its own search and relaxations, in a cell and on a k-mesh of its own. The wurtzite cell had no test of its vibrations in DFT. HSE06's energies are for the r²SCAN+rVV10 structures, as PBEsol's on a fine k-mesh plus the hybrid's change from it on a coarse one.", "definitions": "A formula unit is that of the undoped host, ZnO, with its share of any added or missing atoms. Energies have no zero-point or thermal part, and no surfaces. A cell's framework is the bonds of the cations on Zn's sites, up to 1.3 times each one's mean length. The cell counts as its phase while it keeps most of the ideal framework's bonds, gains few others, and keeps roughly its shape, so it may be tilted, distorted, or rebuilt around a dopant. Coordinations are Hoppe's effective ones. Wurtzite includes its flattened form, in which each atom has five bonds.", "known_errors": ["Against measurements, where the first method is judged by marks that were set beforehand.", "Whether (Be,Mg)O films grow as rock salt or as wurtzite, in r²SCAN+rVV10, PBEsol, the LDA and HSE06: it's right in 2, 2, 2 and 2 of 2 (mark 100%). That passes.", "In four cases, finer k-meshes moved these energies by up to 1.5 meV per formula unit (6% of that difference), and HSE06's by up to 4 meV (1% of that one).", "The learned potential slightly favours polar forms. Of the first 135 cells that were searched again from another seed, two ended lower, by 1 and 4 meV per formula unit. "], "the wurtzite phase's energy over the rock-salt one's, in meV per formula unit": {"r²SCAN+rVV10": -148.6, "PBEsol": -226.9, "LDA": -218.6, "HSE06": -268.8, "methods_agree_on_the_sign": "yes"}, "each_phase_in_r²SCAN+rVV10": {"rock-salt": {"space_group": "Fm-3m", "a_b_c_A": [4.259, 4.259, 4.259], "volume_per_formula_unit_A3": 19.31, "mean_bond_A_and_coordination": {"Zn": [2.129, 6.0]}, "framework's_bonds": {"ideal": 48, "lost": 0, "new": 0}, "largest_shift_from_an_ideal_site_A": 0.0, "HSE06_gap_eV": 2.78}, "wurtzite": {"space_group": "P6_3mc", "a_b_c_A": [3.227, 3.229, 5.207], "volume_per_formula_unit_A3": 23.5, "mean_bond_A_and_coordination": {"Zn": [1.969, 4.0]}, "framework's_bonds": {"ideal": 16, "lost": 0, "new": 0}, "largest_shift_from_an_ideal_site_A": 0.03, "HSE06_gap_eV": 2.57}}, "run_times": ["a search with the learned potential PET-MAD, 2 runs (8 to 16 atoms): 29 to 43 s each on 16 vCPUs (AMD EPYC, Intel Xeon).", "PBEsol relaxation in VASP, 5 runs (8 to 16 atoms): 9 to 1,219 s each on 16 vCPUs (AMD EPYC, Intel Xeon).", "PBEsol forces on displaced atoms in VASP (16 atoms): 199 s on 16 vCPUs (AMD EPYC).", "r²SCAN+rVV10 relaxation in VASP, 2 runs (8 to 16 atoms): 81 to 696 s each on 16 vCPUs (Intel Xeon).", "PBEsol permittivity and Born charges by perturbation theory in VASP, 2 runs (16 atoms): 436 to 893 s each on 16 vCPUs (AMD EPYC, Intel Xeon).", "r²SCAN+rVV10 forces on displaced atoms in VASP (16 atoms): 671 s on 16 vCPUs (AMD EPYC).", "r²SCAN+rVV10 forces on a crystal that slides across the grid in VASP (16 atoms): 87 s on 16 vCPUs (Intel Xeon).", "r²SCAN+rVV10 relaxation under constant forces in VASP (16 atoms): 905 s on 16 vCPUs (AMD EPYC).", "r²SCAN+rVV10 levels on a fine mesh in VASP (16 atoms): 189 s on 16 vCPUs (AMD EPYC).", "PBEsol relaxation under constant forces in VASP (16 atoms): 150 s on 16 vCPUs (AMD EPYC).", "PBEsol levels on a fine mesh in VASP, 3 runs (8 to 16 atoms): 70 to 96 s each on 16 vCPUs (AMD EPYC).", "LDA relaxation in VASP, 2 runs (8 to 16 atoms): 22 to 257 s each on 16 vCPUs (AMD EPYC).", "LDA forces on displaced atoms in VASP (16 atoms): 112 s on 16 vCPUs (AMD EPYC).", "LDA permittivity and Born charges by perturbation theory in VASP (16 atoms): 247 s on 16 vCPUs (AMD EPYC).", "LDA relaxation under constant forces in VASP (16 atoms): 188 s on 16 vCPUs (AMD EPYC).", "LDA levels on a fine mesh in VASP (16 atoms): 89 s on 16 vCPUs (Intel Xeon).", "HSE06 single point in VASP, 2 runs (8 to 16 atoms): 93 to 374 s each on 32 vCPUs (AMD EPYC, Intel Xeon).", "dielectric-dependent hybrid single point in VASP (16 atoms): 309 s on 32 vCPUs (Intel Xeon).", "PBEsol levels corrected by G₀W₀ in VASP (2 atoms): 150 s on 32 vCPUs (Intel Xeon)."]}